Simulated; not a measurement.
{"formula": "Fe2CoGe", "space_group": "P4/mmm", "property": "relaxed structure and formation energy", "method": {"name": "r²SCAN", "program": "dft", "known_error": "On magnetic metals in our tests, it missed measured formation enthalpies by 0.08 eV per atom and volumes by 2% on average. Its competing phases and elements may have used any of our builds. Put on one zero, their energies agreed within 0.13 meV per atom in nine of ten, but about one magnetic run in fifty ended in another state."}, "notes": ["A learned potential took the relaxation's first steps, and DFT finished it. No distortion of lower symmetry was looked for, except any that an order of spins or orbitals brings, so the crystal may be unstable against one.", "The hull is built from a list of measured and predicted phases of these elements, in the same method. Most of those were relaxed by a learned potential and then loosely by DFT, which in a few left the potential's cell as it was.", "In our tests the cohesive energies of 22 transition metals missed by 0.4 eV per atom on average, and a compound carries its elements' errors in proportion.", "The states at the Fermi level are averaged over about 0.1 eV.", "The formation energy is relative to ferromagnetic bcc Fe, ferromagnetic fcc Co (lower in r²SCAN than its usual form) and diamond Ge.", "r²SCAN puts the magnetic metals Cr, Fe and Co too low in energy beside many of their compounds, so one that has been made can seem unstable, most of all where that element is among its competing phases. In our tests, the formation energies of CoSb, Co₂P, Zr₂Co, HfCo₂, FeGe, FeSi and Cr₃Si lay about 0.1 to 0.2 eV per atom above measured ones, but those of Pt's alloys with Cr or Fe (CrPt₃, FePt, FePt₃ and Fe₃Pt) lay about as far below.", "r²SCAN can give a metal moments that are too large, or that the real one lacks, and can choose the wrong order."], "structure": {"cell": {"a": 3.607, "c": 3.755}, "sites": [["Fe", "2e", 0, 0.5, 0.5], ["Co", "1a", 0, 0, 0], ["Ge", "1c", 0.5, 0.5, 0]], "relaxed_in": "r²SCAN", "before_relaxation": {"source": "a calculated one from the Alexandria database", "space_group": "P4/mmm", "cell": {"a": 3.529, "c": 3.793}, "sites": [["Fe", "2e", 0, 0.5, 0.5], ["Co", "1a", 0, 0, 0], ["Ge", "1c", 0.5, 0.5, 0]]}}, "values": {"formation_energy_eV_per_atom": -0.05, "energy_above_hull_meV_per_atom": 91, "cohesive_energy_eV_per_atom": 4.53, "band_gap_eV": 0.0, "states_at_fermi_level_per_eV_per_atom": 0.62, "unenhanced_sommerfeld_coefficient_mJ_per_K2_per_mol_of_atoms": 1.46, "density_g_per_cm3": 8.27, "volume_Å3_per_atom": 12.21, "magnetic_order": "ferromagnetic", "kind_of_order_is_decided_in_this_method": true, "net_moment_μB_per_formula_unit": 7.26, "dimensions_of_bonding": 3, "is_polar": false, "nearest_neighbours_Å": {"Co–Ge": 2.55, "Fe–Fe": 2.55}, "neighbours": {"Fe": "4 Fe at 2.55 Å, 4 Co at 2.60 Å and 4 Ge at 2.60 Å [cuboctahedron]", "Co": "4 Ge at 2.55 Å and 8 Fe at 2.60 Å [cuboctahedron]", "Ge": "4 Co at 2.55 Å and 8 Fe at 2.60 Å [cuboctahedron]"}, "shortest_distances_of_other_pairs_Å": {"Co–Co": 3.61, "Ge–Ge": 3.61}, "lowest_mixture_of_other_formulas": [{"formula": "Fe3Ge", "space_group": "Pm-3m", "share_of_atoms": 0.5, "formation_energy_eV_per_atom": -0.075, "structure_is_from": "the Materials Project"}, {"formula": "Co2FeGe", "space_group": "Fm-3m", "share_of_atoms": 0.5, "formation_energy_eV_per_atom": -0.205, "structure_is_from": "the Materials Project"}], "energy_above_that_mixture_meV_per_atom": 91}, "measured": ["Measured on Fe2CoGe (F-43m): saturation moment per atom 1.35 μB (polycrystal, 5 K, SQUID magnetometry at 5 T).", "Measured on Fe2CoGe (F-43m): saturation moment per atom 1.25 μB (polycrystal, 5 K, SQUID magnetometry at 5 T)."], "notes_on_the_results": {"notes": ["Another structure of this formula, one built by analogy with a form of Fe₂CoSi, in space group F-43m, lies 43 meV per atom below the crystal. That structure has a formation energy of −0.093 eV per atom and 11.4 Å³ per atom, and is listed with 4 atoms in its primitive cell. On its own mesh of k-points, that structure's gap is zero in r²SCAN."]}, "run_times": {"relaxation_and_ground_state": ["The learned potential PET-OMat, first guess at the structure, which DFT may not use (4 atoms): 11 s on 4 vCPUs (AMD EPYC).", "r²SCAN single point, 13 runs: from 5 s (4 atoms, 864 k-points, light settings) to 30 s (8 atoms, 432 k-points, spin-polarised, light settings) on 4 vCPUs (AMD EPYC), summing to 3.1 min.", "r²SCAN single point, 3 runs (spin-polarised): from 6 s (8 atoms, 432 k-points, light settings) to 30 s (16 atoms, 500 k-points) on 16 vCPUs (AMD EPYC), summing to 50 s.", "r²SCAN relaxation (4 atoms, 768 k-points, spin-polarised, 7 steps): 21 s on 4 vCPUs (AMD EPYC).", "r²SCAN relaxation, 5 runs (spin-polarised): from 13 s (8 atoms, 400 k-points, 7 steps) to 30 s (16 atoms, 192 k-points, 6 steps) on 16 vCPUs (AMD EPYC), summing to 92 s.", "r²SCAN single point with band energies (4 atoms, 4,056 k-points, bands at 370 k-points, spin-polarised): 14 s on 16 vCPUs (AMD EPYC).", "Together these used 56 vCPU-minutes."]}}